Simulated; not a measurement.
{"material": "amorphous Ga₀.₈Ba₀.₂O₁.₄ on InAs", "family": "amorphous insulators on silicon, germanium and other cubic channels", "design": {"channel": "InAs", "host": "Ga", "guest": "Ba", "share": 0.2, "nitrogen": 0}, "what": "one cell of amorphous Ga₀.₈Ba₀.₂O₁.₄", "formula": "Ba10Ga40O70", "method": "Quenched from the melt with the learned potential PET-MAD, which also gave the vibrations, and relaxed with its cell in r²SCAN (our DFT code). The gap with vibrations is from one snapshot, so its difference from the gap at rest is noisy. A gap is at Γ. It passes over one filled level for every 20 anions, and up to as many empty ones that are spread over fewer than ten atoms. The optical permittivity is from r²SCAN in VASP.", "check_against_measurements": {"summary": "This method failed its check, against internal photoemission from one group on 12 channels and photoemission from seven groups on silicon. Between channels, a change in the insulator's conduction edge over the channel's valence edge was 0.68 eV off (root mean square), where 0.5 was allowed and predicting no change gives 0.70. A change of insulator was 0.69 eV off for electrons, against 0.64, and 0.87 for holes, against 0.92. Without silica, both were about twice as far off as predicting no change. Against internal photoemission, the conduction edges of insulators other than silica lay 0.5 eV too low on silicon, on average, and 0.5 eV too high on germanium. Barriers for holes were 0.7 eV too high on average, and Al₂O₃'s and HfO₂'s on silicon 0.9 to 2.3 eV too high. Nine of the alloy channels weren't compared, SiGe among them. The channel's gap, which the barrier for electrons subtracts, is unchecked, as are the density, the permittivity and the bonds.", "properties": {}}, "caveats": ["By our own rule, a cell is partly crystallised if its cations' strongest Bragg peak is over half a perfect crystal's. Glassy ones have 0.15 to 0.4 of it, and some lie between.", "The hybrid's gaps of these glasses can miss those of real films by about 2 eV either way. Silica's is 9.9 eV against a measured 8.9 (Afanas'ev and Stesmans, 2000)."], "quench_ps": 15.0, "partly_crystallised": false, "density_g_cm3": 4.744, "optical_permittivity_zz": 3.147, "gap_ev": {"r2scan": 2.936, "hse06": 4.039, "dielectric_dependent_pbe0": 5.429, "dielectric_dependent_pbe0_with_vibrations": 5.318}, "cations": {"Ba": {"anions_around": 6.1, "median_bond_angstrom": 2.756}, "Ga": {"anions_around": 4.175, "median_bond_angstrom": 1.858}}, "largest_force_left_ev_angstrom": 0.037, "structure_from_learned_potential": {"lattice_angstrom": [[12.256, 0.0, 0.0], [0.0, 12.256, 0.0], [0.0, 0.0, 12.256]], "sites_fractional": [["O", 0.6996, 0.8625, 0.2889], ["Ba", 0.9883, 0.6965, 0.963], ["O", 0.759, 0.6342, 0.6488], ["O", 0.0865, 0.8841, 0.2029], ["Ga", 0.7973, 0.3569, 0.856], ["O", 0.1338, 0.1315, 0.6386], ["Ga", 0.1899, 0.2318, 0.7369], ["Ga", 0.9804, 0.6648, 0.3982], ["O", 0.5355, 0.9951, 0.1837], ["Ba", 0.4648, 0.2588, 0.5551], ["O", 0.6831, 0.3054, 0.255], ["O", 0.9882, 0.627, 0.546], ["O", 0.5537, 0.5963, 0.0259], ["Ga", 0.777, 0.7259, 0.288], ["O", 0.5276, 0.4534, 0.4856], ["O", 0.017, 0.5275, 0.3336], ["O", 0.7871, 0.1002, 0.2276], ["O", 0.1262, 0.5164, 0.8771], ["Ga", 0.1995, 0.4082, 0.5912], ["Ga", 0.7624, 0.7159, 0.7776], ["O", 0.204, 0.3879, 0.2474], ["O", 0.9233, 0.4147, 0.9269], ["O", 0.5053, 0.2399, 0.7555], ["O", 0.3406, 0.5689, 0.8353], ["O", 0.8346, 0.2137, 0.8371], ["Ga", 0.8211, 0.2471, 0.2543], ["Ga", 0.5296, 0.6003, 0.5009], ["Ga", 0.0021, 0.4444, 0.7994], ["Ba", 0.9228, 0.2402, 0.6065], ["Ba", 0.4622, 0.3892, 0.8883], ["O", 0.6727, 0.0474, 0.4466], ["Ga", 0.4149, 0.4672, 0.3819], ["O", 0.8568, 0.4084, 0.7266], ["Ba", 0.6128, 0.1602, 0.0999], ["Ga", 0.7357, 0.7294, 0.5336], ["O", 0.5297, 0.5233, 0.266], ["O", 0.0956, 0.3576, 0.4836], ["Ga", 0.1732, 0.914, 0.0795], ["O", 0.6111, 0.7116, 0.4583], ["Ga", 0.7548, 0.0008, 0.3331], ["O", 0.2842, 0.8574, 0.1732], ["O", 0.1085, 0.2992, 0.0011], ["O", 0.2995, 0.4071, 0.4664], ["Ga", 0.3152, 0.6448, 0.5479], ["O", 0.8259, 0.687, 0.4234], ["Ga", 0.3521, 0.3461, 0.1501], ["O", 0.3161, 0.2087, 0.1], ["Ga", 0.1607, 0.8378, 0.4964], ["O", 0.8636, 0.4358, 0.5136], ["Ga", 0.9406, 0.8749, 0.2211], ["Ga", 0.9653, 0.4084, 0.4127], ["O", 0.2456, 0.1804, 0.4019], ["O", 0.0526, 0.4858, 0.0948], ["O", 0.8753, 0.8921, 0.0904], ["O", 0.7756, 0.6539, 0.9135], ["Ga", 0.5407, 0.8727, 0.2688], ["Ga", 0.6608, 0.9764, 0.5737], ["O", 0.7257, 0.655, 0.1726], ["O", 0.2921, 0.3163, 0.6675], ["O", 0.9319, 0.7294, 0.2592], ["O", 0.8842, 0.2657, 0.1159], ["O", 0.2935, 0.7997, 0.5525], ["Ga", 0.9737, 0.3608, 0.0562], ["Ga", 0.2075, 0.1806, 0.003], ["O", 0.5003, 0.343, 0.0968], ["O", 0.2292, 0.1563, 0.8577], ["O", 0.5123, 0.7596, 0.1748], ["Ga", 0.8752, 0.9194, 0.6934], ["Ga", 0.2079, 0.3215, 0.3815], ["O", 0.3054, 0.4527, 0.0496], ["Ga", 0.7553, 0.0915, 0.8119], ["Ga", 0.018, 0.7104, 0.6698], ["Ga", 0.5803, 0.6265, 0.1713], ["O", 0.425, 0.7759, 0.8191], ["O", 0.6835, 0.4071, 0.9316], ["O", 0.6614, 0.8241, 0.8054], ["O", 0.1414, 0.0574, 0.0571], ["Ga", 0.4124, 0.905, 0.5177], ["O", 0.7642, 0.8661, 0.5926], ["O", 0.3411, 0.0296, 0.5596], ["Ba", 0.3521, 0.6908, 0.0366], ["Ga", 0.1822, 0.772, 0.2495], ["O", 0.4217, 0.3413, 0.2926], ["Ga", 0.4598, 0.6383, 0.7735], ["Ga", 0.5265, 0.8688, 0.7607], ["O", 0.4523, 0.9906, 0.8052], ["O", 0.1678, 0.8271, 0.963], ["O", 0.1911, 0.6397, 0.1838], ["Ga", 0.1698, 0.4407, 0.9991], ["O", 0.8597, 0.9879, 0.8247], ["O", 0.5814, 0.563, 0.8004], ["O", 0.1299, 0.98, 0.4478], ["O", 0.923, 0.2781, 0.3561], ["O", 0.6634, 0.0738, 0.6898], ["O", 0.217, 0.557, 0.6245], ["O", 0.1449, 0.7293, 0.7507], ["O", 0.9046, 0.7831, 0.7519], ["Ga", 0.8742, 0.5317, 0.6255], ["Ba", 0.9313, 0.0786, 0.0143], ["Ba", 0.3386, 0.0516, 0.253], ["Ga", 0.2093, 0.5976, 0.7754], ["O", 0.4382, 0.8991, 0.3747], ["O", 0.9094, 0.0286, 0.5936], ["O", 0.9688, 0.5805, 0.7443], ["O", 0.4463, 0.641, 0.6236], ["O", 0.0341, 0.8438, 0.5784], ["O", 0.1285, 0.7391, 0.3883], ["O", 0.0883, 0.3519, 0.7159], ["Ga", 0.1234, 0.5151, 0.227], ["Ba", 0.6772, 0.8415, 0.0294], ["O", 0.902, 0.9455, 0.3561], ["O", 0.5337, 0.8944, 0.6069], ["Ba", 0.2472, 0.9282, 0.7884], ["Ga", 0.5402, 0.1069, 0.7949], ["Ga", 0.9794, 0.9613, 0.4838], ["Ga", 0.2119, 0.0932, 0.5187], ["Ga", 0.6602, 0.5562, 0.9288], ["Ga", 0.5642, 0.383, 0.2268], ["O", 0.3838, 0.614, 0.4188], ["O", 0.6419, 0.0829, 0.9094]]}, "structure_after_r2scan": {"lattice_angstrom": [[12.288, 0.204, 0.091], [0.204, 12.346, 0.116], [0.091, 0.116, 12.192]], "sites_fractional": [["O", 0.6989, 0.8649, 0.2903], ["Ba", 0.9883, 0.6993, 0.9614], ["O", 0.76, 0.6373, 0.6507], ["O", 0.0823, 0.8829, 0.1994], ["Ga", 0.8012, 0.3578, 0.8574], ["O", 0.1276, 0.1339, 0.6375], ["Ga", 0.1889, 0.228, 0.7349], ["Ga", 0.9804, 0.6658, 0.3978], ["O", 0.532, 0.9947, 0.1811], ["Ba", 0.4712, 0.2589, 0.5606], ["O", 0.6881, 0.3102, 0.2478], ["O", 0.9895, 0.6288, 0.5467], ["O", 0.5565, 0.5982, 0.0305], ["Ga", 0.7779, 0.7276, 0.2879], ["O", 0.5285, 0.4511, 0.4867], ["O", 0.0187, 0.5288, 0.334], ["O", 0.785, 0.1031, 0.2327], ["O", 0.1272, 0.5149, 0.8759], ["Ga", 0.1991, 0.406, 0.5907], ["Ga", 0.7625, 0.7184, 0.7783], ["O", 0.2075, 0.3847, 0.2463], ["O", 0.9275, 0.4061, 0.9276], ["O", 0.5027, 0.2391, 0.765], ["O", 0.3412, 0.5723, 0.8364], ["O", 0.829, 0.2134, 0.8341], ["Ga", 0.8247, 0.2466, 0.2541], ["Ga", 0.5292, 0.5975, 0.4986], ["Ga", 0.0043, 0.4458, 0.8006], ["Ba", 0.9256, 0.2414, 0.6087], ["Ba", 0.4709, 0.395, 0.8902], ["O", 0.6622, 0.0474, 0.4461], ["Ga", 0.4171, 0.4658, 0.3817], ["O", 0.861, 0.411, 0.7279], ["Ba", 0.614, 0.1593, 0.1045], ["Ga", 0.732, 0.7308, 0.5334], ["O", 0.5304, 0.5238, 0.2652], ["O", 0.0983, 0.3563, 0.4818], ["Ga", 0.1729, 0.9131, 0.0779], ["O", 0.6089, 0.7093, 0.4592], ["Ga", 0.7513, 0.0007, 0.3358], ["O", 0.2819, 0.8509, 0.1716], ["O", 0.1175, 0.3001, 0.002], ["O", 0.3012, 0.4059, 0.4649], ["Ga", 0.3132, 0.6414, 0.5465], ["O", 0.8259, 0.6884, 0.4243], ["Ga", 0.3544, 0.345, 0.1498], ["O", 0.3239, 0.2098, 0.0952], ["Ga", 0.1587, 0.838, 0.4943], ["O", 0.8678, 0.4404, 0.5149], ["Ga", 0.9366, 0.8767, 0.2181], ["Ga", 0.9673, 0.4086, 0.4112], ["O", 0.2526, 0.1773, 0.4041], ["O", 0.0534, 0.4828, 0.0954], ["O", 0.8722, 0.8991, 0.0874], ["O", 0.7763, 0.6556, 0.915], ["Ga", 0.5403, 0.8742, 0.2706], ["Ga", 0.654, 0.9768, 0.5755], ["O", 0.7285, 0.6558, 0.1754], ["O", 0.2915, 0.3061, 0.6616], ["O", 0.9316, 0.7315, 0.2567], ["O", 0.8955, 0.2588, 0.1172], ["O", 0.2908, 0.7944, 0.5486], ["Ga", 0.9809, 0.3571, 0.0588], ["Ga", 0.2142, 0.1789, 0.0026], ["O", 0.5027, 0.3434, 0.0946], ["O", 0.2205, 0.1475, 0.8565], ["O", 0.515, 0.7628, 0.178], ["Ga", 0.8717, 0.9201, 0.6872], ["Ga", 0.2143, 0.3192, 0.3829], ["O", 0.307, 0.4539, 0.0494], ["Ga", 0.753, 0.0924, 0.8098], ["Ga", 0.0162, 0.7105, 0.6696], ["Ga", 0.5842, 0.6297, 0.1747], ["O", 0.4213, 0.778, 0.8158], ["O", 0.6872, 0.412, 0.9331], ["O", 0.6605, 0.8273, 0.8078], ["O", 0.1516, 0.0597, 0.0669], ["Ga", 0.4083, 0.8996, 0.5206], ["O", 0.7606, 0.8667, 0.5897], ["O", 0.3269, 0.0148, 0.5726], ["Ba", 0.355, 0.6873, 0.0379], ["Ga", 0.1779, 0.7686, 0.2469], ["O", 0.4262, 0.343, 0.2913], ["Ga", 0.4583, 0.6411, 0.7715], ["Ga", 0.5244, 0.8706, 0.7653], ["O", 0.4513, 0.9911, 0.8171], ["O", 0.1603, 0.8317, 0.9602], ["O", 0.1881, 0.6375, 0.1816], ["Ga", 0.1732, 0.4403, 0.9989], ["O", 0.8624, 0.9909, 0.8176], ["O", 0.5832, 0.5701, 0.8024], ["O", 0.1278, 0.9817, 0.4454], ["O", 0.9225, 0.2816, 0.3565], ["O", 0.6571, 0.0728, 0.6916], ["O", 0.2189, 0.5525, 0.6254], ["O", 0.142, 0.7276, 0.749], ["O", 0.9012, 0.7846, 0.7503], ["Ga", 0.8771, 0.5345, 0.6265], ["Ba", 0.9383, 0.0784, 0.0063], ["Ba", 0.3306, 0.0472, 0.2457], ["Ga", 0.2096, 0.5963, 0.7749], ["O", 0.4372, 0.9037, 0.3771], ["O", 0.9021, 0.0312, 0.5866], ["O", 0.9674, 0.5822, 0.7467], ["O", 0.4435, 0.6369, 0.622], ["O", 0.0306, 0.8452, 0.5765], ["O", 0.1252, 0.7404, 0.3879], ["O", 0.0912, 0.3534, 0.7155], ["Ga", 0.1245, 0.5129, 0.2257], ["Ba", 0.6755, 0.8494, 0.0295], ["O", 0.8991, 0.944, 0.355], ["O", 0.5292, 0.8954, 0.6104], ["Ba", 0.2457, 0.9274, 0.7832], ["Ga", 0.5373, 0.105, 0.8047], ["Ga", 0.9773, 0.963, 0.4796], ["Ga", 0.2082, 0.0905, 0.5189], ["Ga", 0.6628, 0.5606, 0.9301], ["Ga", 0.5662, 0.386, 0.2216], ["O", 0.3843, 0.6116, 0.4172], ["O", 0.6442, 0.0787, 0.9141]]}, "run_times": ["r²SCAN and HSE06 on the channel's crystal in our DFT code (8 atoms): 52 s on 16 vCPUs (AMD EPYC).", "melt, quench and vibrations of the glass with PET-MAD, 6 runs (120 atoms): 3,152 to 3,788 s each on 4 vCPUs (AMD EPYC).", "r²SCAN relaxation of the glass in our DFT code, 6 runs (120 atoms): 149 to 359 s each on 16 vCPUs (AMD EPYC, Intel Xeon).", "levels of the glass in our DFT code, once with HSE06 and twice with dielectric-dependent PBE0, 6 runs (120 atoms): 638 to 906 s each on 16 vCPUs (AMD EPYC, Intel Xeon).", "melt and quench of the insulator on the channel with PET-MAD, 10 runs (268 atoms): 581 to 1,419 s each on 16 vCPUs (AMD EPYC, Intel Xeon).", "r²SCAN relaxation of the stack in our DFT code, 10 runs (268 atoms): 473 to 859 s each on 16 vCPUs (Intel Xeon)."]}